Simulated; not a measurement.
{"formula": "Sr2GeAs2", "space_group": "P2_1/c", "property": "spin–orbit splittings at the band edges", "method": {"name": "r²SCAN with spin–orbit coupling", "program": "dft", "known_error": "In our tests on 11 semiconductors with no atom heavier than tellurium, r²SCAN's split-off energies were typically 5% under the measured ones (in Carrier and Wei, arXiv:cond-mat/0403409), while its gaps are usually too narrow, and its spin splittings have had only one test against measurement (Sakano et al., arXiv:1205.3005)."}, "notes": ["The bands, and so the gap, were made self-consistent with spin–orbit coupling, with no atom moved.", "The crystal has an inversion, which with time reversal keeps every level twofold, so no band's spins are split.", "Coordinates of k are in the reciprocal axes of the conventional cell."], "caution": "The crystal's structure or ground state is in some doubt; see the notes after the results.", "values": {"r²SCAN_gap_without_the_coupling_eV": 0.71, "r²SCAN_gap_with_the_coupling_eV": 0.71, "valence_top_at": "near k = (0, 0.46, 0)", "conduction_bottom_at": "near k = (0.17, 0, 0.4)", "valence_spin_splitting_meV": 0, "valence_spin_splitting_coefficient_α_eV_Å": 0, "conduction_spin_splitting_meV": 0, "conduction_spin_splitting_coefficient_α_eV_Å": 0}, "structure": {"cell": {"a": 8.398, "b": 9.217, "c": 7.36, "beta": 105.68}, "sites": [["Sr", "4e", 0, 0.1365, 0.2532], ["Sr", "4e", 0.4766, 0.6635, 0.1041], ["Ge", "4e", 0.3576, 0.0385, 0.9797], ["As", "4e", 0.231, 0.606, 0.6726], ["As", "4e", 0.243, 0.1093, 0.6592]], "relaxed_in": "r²SCAN+rVV10", "starting_structure": "a guess, made by putting other elements into another crystal's structure, and relaxing or resizing it with learned potentials"}, "ground_state": {"method": "r²SCAN+rVV10", "program": "dft", "energy_above_hull_meV_per_atom": 23, "magnetic_order": "none"}, "notes_on_the_results": {"notes": ["Without the coupling, neither edge is a threefold level that lies clear of the other bands, so no split-off energy is given.", "The remaining notes are on the crystal's structure and ground state.", "At its size, the gap in r²SCAN+rVV10 is typically 20 to 40% too narrow, by our tests, and can be under half the real one."]}, "run_times": {"this_property": ["r²SCAN single point (20 atoms, 20 k-points): 18 s on 4 vCPUs (AMD EPYC).", "r²SCAN single point (20 atoms, 72 k-points): 14 s on 16 vCPUs (AMD EPYC).", "r²SCAN single point with band energies, 4 runs (20 atoms, 40 k-points): from 11 s (bands at 8 k-points) to 44 s (bands at 110 k-points) on 16 vCPUs (AMD EPYC), summing to 1.7 min.", "r²SCAN+SOC single point with band energies (20 atoms, 36 k-points, with a search for the band edges over many further k-points): 36 s on 16 vCPUs (AMD EPYC).", "Together these used 42 vCPU-minutes."]}}